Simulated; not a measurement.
{"formula": "TaMnCoRu", "space_group": "F-43m", "property": "orbital make-up of the electronic states", "method": {"name": "r²SCAN, with Löwdin's projections of the states", "program": "our DFT code", "known_error": "In our tests on 61 crystals, our DFT code and VASP agreed within 0.05 eV on a centre and 1 point on a share nine times in ten, but another choice of orbitals often changes a share by 10 to 60% of itself, and typically moves a centre by 0.1 eV, or by 0.3 for an early metal's d and 0.7 for a metal's p."}, "notes": ["Our DFT code projects the states on free atoms' orbitals, made orthogonal by Löwdin's method, and our own script averages over energy, so counts and shares are approximate.", "A shell's centre is the mean energy of the middle 80% of its filled states, over all its element's atoms, and its marks are the means around their 10% and 90% points. Its count includes its share of the bonds, so a formally empty shell has one too.", "Energies are from the Fermi level, and states are counted down to −12 eV, or −17 for Ta 5d. A shell may have gaps between its marks, so its centre is a mean and needn't be a level. Weight in a distant band can pull a mark far out, and the centre too.", "Densities of states are of both spins, and are converged to about 5%, except beside narrow peaks and in dips. Those at the Fermi level are averaged over about 0.1 eV, so beside a steep edge they take in its tail.", "The rest of the states lies in shells that aren't named, such as most elements' outer s, or in no orbital, as between the atoms. Most metals' empty p shells aren't projected on, so their neighbours' counts and shares take in part of that weight.", "These states are calculated without spin–orbit coupling, which would split Ta 5d.", "The remaining notes are on the crystal's structure and ground state.", "r²SCAN puts the magnetic metals Cr, Fe and Co too low in energy beside many of their compounds, so one that has been made can seem unstable, most of all where that element is among its competing phases.", "r²SCAN can give a metal moments that are too large, or that the real one lacks, and can choose the wrong order."], "structure": {"cell": {"a": 6.082}, "sites": [["Ta", "4a", 0, 0, 0], ["Mn", "4b", 0.5, 0.5, 0.5], ["Co", "4c", 0.25, 0.25, 0.25], ["Ru", "4d", 0.75, 0.75, 0.75]], "relaxed_in": "r²SCAN", "starting_structure": "a calculated one from the Alexandria database"}, "values": {"filled_shells": {"Ta 5d": {"electrons_per_atom": 3.9, "centre_eV": -3.17, "lower_mark_eV": -5.1, "upper_mark_eV": -1.0}, "Mn 3d": {"electrons_per_atom": 5.6, "centre_eV": -2.84, "lower_mark_eV": -4.7, "upper_mark_eV": -1.0}, "Co 3d": {"electrons_per_atom": 7.8, "centre_eV": -2.39, "lower_mark_eV": -4.2, "upper_mark_eV": -1.2}, "Ru 4d": {"electrons_per_atom": 7.4, "centre_eV": -2.98, "lower_mark_eV": -4.9, "upper_mark_eV": -1.0}}, "states_at_the_fermi_level_per_eV_per_atom": 0.25, "mean_states_per_eV_per_atom_in_ranges_from_the_fermi_level": {"−1.5 to 0 eV": 0.93, "−0.3 to 0 eV": 0.14, "0 to 0.3 eV": 0.44, "0 to 1.5 eV": 0.72}, "shares_at_the_fermi_level_percent": {"Ta 5d": 29, "Mn 3d": 14, "Co 3d": 13, "Ru 4d": 13, "the rest": 31}, "states_at_the_fermi_level_per_eV_per_atom_of_its_element": {"Ta 5d": 0.29, "Mn 3d": 0.14, "Co 3d": 0.14, "Ru 4d": 0.13}}, "ground_state": {"method": "r²SCAN", "program": "our DFT code", "energy_above_hull_meV_per_atom": 28, "magnetic_order": "ferromagnetic"}, "notes_on_the_results": {"notes": ["Within 1.5 eV of the Fermi level the density of states, per eV and atom and averaged over about 0.1 eV, is highest (1.82) at −1.10 eV. Within 1.5 eV of the Fermi level it is lowest (0.12) at −0.20 eV."]}, "run_times": {"this_property": ["Our DFT code, r²SCAN single point with density of states (4 atoms, 10×10×10 k-mesh, 19×19×19 k-mesh for the density of states, spin-polarised): 44 s on 4 vCPUs (AMD EPYC)."]}}